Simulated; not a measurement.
{"formula": "Ra2Ca2Bi2O", "space_group": "I4/mmm", "property": "refractive index and optical absorption", "method": {"name": "r²SCAN with spin–orbit coupling, by independent particles, with the shift that would give HSE06's gap without the coupling, and without excitons, local fields or phonons", "program": "dft", "known_error": "In our tests it missed 15 measured gaps of compounds of Tl, Pb or Bi by 0.4 eV on average, mostly too low, and eight refractive indices were 4% too high."}, "notes": ["Each transition is smeared by 0.1 eV, which limits how well an onset is placed.", "The remaining notes are on the crystal's structure and ground state.", "Nearly all the compounds of Ra from which the hull is built are copies of like elements' compounds, so a missing competing phase is likelier than usual.", "The ground state's two gaps alone don't show whether spin–orbit coupling has inverted the bands.", "Without spin–orbit coupling, the gap in r²SCAN+rVV10 of a compound of Pb, Bi or Po can be far wider than the real one, as it is in PbTe and Bi₂Te₃.", "With spin–orbit coupling a gap in r²SCAN+rVV10 is usually too narrow, unless the bands are inverted, so it needn't be nearer the real one than the gap without."], "caution": "Some of these results are doubtful; see the notes after them.", "values": {"refractive_index_at_long_wavelengths": 3.22, "electronic_permittivity": 10.4, "refractive_index_at_589_nm": 3.62, "refractive_index_at_589_nm_by_polarisation": {"across c": 3.48, "along c": 3.89}, "birefringence_at_long_wavelengths": 0.476, "birefringence_at_589_nm": 0.409, "abbe_number": null, "onset_of_direct_absorption_at_1_per_μm_eV": 0.35, "onset_above_band_gap_eV": 0.01, "onset_of_direct_absorption_at_10_per_μm_eV": 1.97, "direct_absorption_at_589_nm_per_μm": 12, "efficiency_of_an_ideal_solar_cell_0.5_μm_thick_by_direct_absorption_percent": 6.3}, "structure": {"cell": {"a": 5.005, "c": 18.227}, "sites": [["Ra", "4e", 0, 0, 0.1646], ["Ca", "4c", 0, 0.5, 0], ["Bi", "4e", 0, 0, 0.3762], ["O", "2a", 0, 0, 0]], "relaxed_in": "r²SCAN+rVV10", "starting_structure": "a guess, made by putting other elements into another crystal's structure, with its cell estimated from like compounds, by learned potentials and a fit to DFT's volumes"}, "ground_state": {"method": "r²SCAN+rVV10", "program": "dft", "energy_above_hull_meV_per_atom": 0, "magnetic_order": "none"}, "notes_on_the_results": {"notes": ["Every transition is moved up by 0.18 eV, which without the coupling would make the least direct gap 0.93 eV, as in HSE06. The coupling narrows r²SCAN's least direct gap by 0.59 eV, to 0.16 eV, which the shift makes 0.34 eV. It narrows r²SCAN's band gap by 0.59 eV, and the same change turns the 0.93 eV in HSE06 into 0.34 eV.", "Some polarisation reaches 1 per μm at 0.34 eV, and at 1.40 eV all of them do, a spread of 1.06 eV. By axis, it is first reached at 0.34 eV across c and 1.40 eV along c.", "Up to 7 eV, the mean ε₂, smoothed by 0.1 eV, has peaks of 1.9 at 0.5 eV, 9.8 at 2.4 eV and 9.2 at 4.3 eV.", "Light of 589 nm lies above the direct gap, so the index there is the real part of a complex one, which we haven't tested and which can change fast with the wavelength. The mean index doesn't rise from 656 nm to 486, where it is 3.36 and 3.07, so it has no Abbe number.", "Sunlight (AM1.5G) offers 68.1 mA/cm² above the band gap of 0.34 eV, of which a film 500 nm thick on a mirror, with no reflection at its front, absorbs 63.9. With only the radiative loss of a perfect absorber with that gap, a film's efficiency would be 6.3%. That is as uncertain as the absorption near the edge.", "Without the coupling, by the same functional and shift, absorption would reach 1 per μm at 0.96 eV, which is 0.03 eV above its band gap of 0.93 eV; the spread between polarisations would be 0.89 eV; at 589 nm the absorption would be 9.0 per μm and the index 3.40; a film's efficiency would be 28.8%.", "The shift exceeds the unshifted direct gap with the coupling, so the strength of the absorption near the edge is uncertain."]}, "run_times": {"this_property": ["r²SCAN single point, 2 runs (7 atoms): 18 s (75 k-points) and 22 s (243 k-points) on 4 vCPUs (Intel Xeon).", "r²SCAN single point with band energies, 2 runs (7 atoms, 100 k-points): 25 s (bands at 3 k-points) and 28 s (bands at 61 k-points) on 4 vCPUs (Intel Xeon).", "HSE06 single point (7 atoms, 64 k-points): 23 s on 16 vCPUs (Intel Xeon).", "r²SCAN+SOC single point with band energies (7 atoms, 64 k-points, with a search for the band edges over many further k-points): 81 s on 16 vCPUs (Intel Xeon).", "r²SCAN+SOC ground state and band symmetries (7 atoms, 6×6×6 k-mesh): 50 s on 16 vCPUs (Intel Xeon).", "r²SCAN+SOC single point with independent-particle optics (7 atoms, 147 k-points, 9,408-point k-mesh for the optics, 120 empty bands): 22 min on 32 vCPUs (AMD EPYC).", "r²SCAN single point with independent-particle optics (7 atoms, 147 k-points, 9,408-point k-mesh for the optics, 60 empty bands): 4.6 min on 16 vCPUs (Intel Xeon).", "r²SCAN single point with independent-particle optics (7 atoms, 147 k-points, 60 empty bands, k·p interpolation between the k-points): 2.8 min on 4 vCPUs (Intel Xeon).", "Together these used 14 vCPU-hours."]}}